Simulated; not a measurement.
{"formula": "CrCuGa2", "space_group": "P4/mmm", "property": "magnetocrystalline anisotropy and orbital moments", "method": {"name": "r²SCAN with spin–orbit coupling, in the projected form, by second variation, summed by tetrahedra", "program": "dft", "known_error": "On 20 ferromagnetic metals in our tests, given their measured structures and orders, it had the measured easy direction for 16 and the anisotropy constant within a factor of two for 10, but another order can reverse its sign. r²SCAN has no unique form for spins that can tilt. On 60 random magnets with small cells, in the DFT code but with smearing, older PAW data and coarser k-meshes, the spin–orbit part in its multicollinear form, which we trust less, differed from the projected form's by a median of 21%, and had the other sign for 6. In the projected form, second variation came within 10% of self-consistent runs for 56 of the 58 of those that had both."}, "notes": ["The anisotropy is for 0 K, and includes the dipolar energy. We haven't tested the orbital moments against measurements.", "The remaining notes are on the crystal's structure and ground state.", "r²SCAN puts the magnetic metals Cr, Fe and Co too low in energy beside many of their compounds, so one that has been made can seem unstable, most of all where that element is among its competing phases.", "r²SCAN can give a metal moments that are too large, or that the real one lacks, and can choose the wrong order."], "caution": "The crystal's structure or ground state is in some doubt; see the notes after the results.", "values": {"anisotropy_constant_MJ_per_m3": 0.084, "anisotropy_energy_meV_per_magnetic_atom": 0.029, "easy_axis": "c", "hard_axis": "b", "direction_is_clear_of_the_k_point_error": true, "orbital_moments_μB": {"spins along c": {"Cr": -0.018}, "spins along a": {"Cr": -0.017}}}, "structure": {"cell": {"a": 3.859, "c": 3.699}, "sites": [["Cr", "1a", 0, 0, 0], ["Cu", "1c", 0.5, 0.5, 0], ["Ga", "2e", 0, 0.5, 0.5]], "relaxed_in": "r²SCAN", "starting_structure": "a calculated one from the Alexandria database"}, "ground_state": {"method": "r²SCAN", "program": "dft", "energy_above_hull_meV_per_atom": 49, "magnetic_order": "antiferromagnetic"}, "notes_on_the_results": {"notes": ["In the calculated order, spins are opposed in all of the Cr–Cr pairs at 3.70 Å and in half at 3.86 Å. The real crystal's pattern can be another.", "Spin–orbit coupling is added to the collinear state by second variation. In r²SCAN the spin moments within atomic spheres are Cr ±3.04 μB.", "The easiest direction is c. Spins along a cost 0.0287 meV per magnetic atom more, and along b, the hardest, 0.1296. The barrier between the first two is K = 0.084 MJ/m³, to within about 0.007 from the k-points and how they are summed. The order has less symmetry than the crystal, and this is for the domain whose spins are reversed by the shortest step along b and kept by that along a.", "In meV per magnetic atom, the energy along a less that along c is made of +0.069 from spin–orbit coupling in second variation with smearing, −0.003 from removing the smearing and −0.037 from the dipolar fields between the atoms (without a sample's shape). Half the change in each element's spin–orbit energy is Cr +0.007, Cu +0.009, Ga +0.052. That splits what two elements cause together equally between them, and would add up to the first part if second order were exact.", "Orbital moments are means over a site's atoms, projected on orthogonalised (Löwdin) atomic orbitals, in second variation, and positive where parallel to the atom's spin.", "The dipolar part is summed over the spin density of the run without spin–orbit coupling. It leaves out each atom's field on itself, taking an atom to be all the points that lie nearest to it.", "In its projected form, r²SCAN sees the spin density only along the direction that is being tested, so a tilt of the spins away from that direction has no exchange field.", "The finest k-mesh has 3,456 points. The directions' energies are summed on it by tetrahedra, which have no smearing but converge more slowly with the k-mesh. The density, the spin and orbital moments and the elements' shares have a Gaussian smearing of 0.1 eV. The PAW data and the cutoff, of 528 eV, are the defaults of the DFT code.", "The remaining notes are on the crystal's structure and ground state.", "In its magnetic order, a distortion strains the crystal by up to 0.3%, which is averaged out in the structure that is given."]}, "run_times": {"this_property": ["r²SCAN single point (8 atoms, 432 k-points, spin-polarised): 15 s on 4 vCPUs (Intel Xeon).", "NumPy and SciPy, dipolar sum over the spin density: 2 s on 4 vCPUs (Intel Xeon).", "r²SCAN single point with force-theorem magnetic anisotropy, continued from the converged state (8 atoms, 432 k-points, 3,456-point k-mesh for the non-self-consistent bands, spin-polarised): 2.5 min on 4 vCPUs (Intel Xeon).", "Together these used 11 vCPU-minutes."]}}